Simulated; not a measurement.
{"material": "AlAs₀.₇₅Sb₀.₂₅/Si₀.₁₂₅Ge₀.₈₇₅ on GaAs(110)", "family": "junctions between semiconductors of different families", "design": {"substrate": "GaAs", "face": "110", "first": "AlAs0.75Sb0.25", "second": "Si0.125Ge0.875"}, "junction": "AlAs₀.₇₅Sb₀.₂₅/Si₀.₁₂₅Ge₀.₈₇₅ on GaAs(110)", "substrate": "GaAs", "face": "110", "method": "VASP. Each layer is strained to the substrate's lattice and relaxed in r²SCAN+rVV10. Its band edges are HSE06's, plus the shift that spin–orbit coupling gives the valence edge in r²SCAN. A superlattice of the two, relaxed in r²SCAN, lines them up. An alloy's conduction edge is the centre of its lowest unfolded valley. Its valence edge comes from the centre of its cell's three top levels, split again by the standard three-band formula, with its parents' calculated splitting under this strain and the cell's own strength of spin–orbit coupling.", "check_against_measurements": {"summary": "Against 14 measured junctions between families, the barrier for holes missed by 0.38 eV on average and by up to 0.75. Ten have germanium or its tin alloy as one side, six of them from one laboratory, and all ten steps came out too large in size. Only two join a III–V to a II–VI, and both came out about 0.2 eV too small. The other two, with silicon and copper chloride, came out 0.6 eV too small, and silicon-rich layers were left out of these rules after that was seen. Ten were measured on (001), where the offset depends on the interface's make-up, and all were calculated on (110). Barriers for electrons missed by 0.34 on average, their changes were no better than predicting none, and the gaps weren't scored.", "properties": {"barrier for holes": {"bar": "missed, with values 0.38 eV off on average against a bar of 0.34, though its error in a change is 0.17 where predicting no change has 0.49", "least_change_taken_as_resolved": "0.65 eV"}}, "failed": {"barrier for electrons": "an error in a change of 0.34 eV, against a bar of 0.17 and 0.33 for predicting no change"}}, "limits": "The atoms are at rest and the interfaces abrupt. Each layer is taken as coherent and uniform, whether or not it could be grown so. This method's gaps are mostly too small, by up to about 0.3 eV in cubic III–V compounds, 0.5 in cubic II–VI ones and 0.9 in ZnO, so it can close a narrow gap that is really open. Real interfaces between families mix and dope each other, which is left out. Against the centre of the top levels in cells of 256 atoms, in r²SCAN without spin–orbit coupling, an alloy's valence edge was mostly within 0.04 eV, but up to 0.12 too low in alloys of very unlike anions, whose highest, partly localised level lay up to 0.18 above it. The small cell also mixes the valleys, so the conduction edge can lie 0.3 eV above the cell's lowest level, and is then uncertain by about 0.1.", "definition": "A barrier is the step in energy that a carrier meets in passing from the first layer into the second, as the mean of the superlattice's two interfaces. For electrons it is the second layer's conduction edge less the first's, and for holes the first layer's valence edge less the second's.", "barriers_eV": {"HSE06": {"electrons": 0.172, "holes": -0.699}, "HSE06 with spin–orbit coupling": {"electrons": 0.172, "holes": -0.671}}, "alignment_as_calculated": "of type II, with electrons in the first layer and holes in the second, whose edges lie 0.59 eV apart (within the method's error of touching), though its smaller barrier is near enough to zero for the method's error to change the type", "first_layer": {"material": "AlAs0.75Sb0.25", "cell": "one special quasirandom structure of 32 atoms", "unstrained_a_by_Vegards_law_A": 5.79, "mean_strain_in_plane_percent": -2.4, "strain_along_growth_axis_percent": 1.65, "mean_tensile_stress_in_plane_GPa": -3.6, "mean_bond_lengths_A": {"Al–As": 2.446, "Al–Sb": 2.596}, "band_gap_eV": {"HSE06": 1.361, "HSE06 with spin–orbit coupling": 1.263}, "HSE06_valleys_above_conduction_edge_eV": {"X": [0.27, 0.23, 0.0], "Δ": [0.39, 0.37, 0.15], "L": [1.21, 1.19, 0.77, 0.79], "Γ": [1.04]}, "splitting_of_top_two_valence_bands_from_its_parents_under_this_strain_eV": 0.167, "small_cells_own_highest_level_above_the_valence_edge_eV": 0.123, "structure_before_relaxing": {"cell_A": [[7.992, 0.0, 0.0], [0.0, 11.302, 0.0], [0.0, 0.0, 8.309]], "symbols": ["Al", "As", "Al", "As", "Al", "As", "Al", "As", "Al", "As", "Al", "As", "Al", "Sb", "Al", "As", "Al", "As", "Al", "As", "Al", "Sb", "Al", "Sb", "Al", "As", "Al", "As", "Al", "Sb", "Al", "As"], "positions_A": [[0.0, 0.0, 1.039], [0.0, 1.413, 3.116], [1.998, 2.826, 3.116], [1.998, 4.238, 1.039], [0.0, 0.0, 5.193], [0.0, 1.413, 7.27], [1.998, 2.826, 7.27], [1.998, 4.238, 5.193], [0.0, 5.651, 1.039], [0.0, 7.064, 3.116], [1.998, 8.476, 3.116], [1.998, 9.889, 1.039], [0.0, 5.651, 5.193], [0.0, 7.064, 7.27], [1.998, 8.476, 7.27], [1.998, 9.889, 5.193], [3.996, 0.0, 1.039], [3.996, 1.413, 3.116], [5.994, 2.826, 3.116], [5.994, 4.238, 1.039], [3.996, 0.0, 5.193], [3.996, 1.413, 7.27], [5.994, 2.826, 7.27], [5.994, 4.238, 5.193], [3.996, 5.651, 1.039], [3.996, 7.064, 3.116], [5.994, 8.476, 3.116], [5.994, 9.889, 1.039], [3.996, 5.651, 5.193], [3.996, 7.064, 7.27], [5.994, 8.476, 7.27], [5.994, 9.889, 5.193]]}, "structure_after_relaxing": {"cell_A": [[7.992, 0.0, 0.0], [0.0, 11.302, 0.0], [0.0, 0.0, 8.323]], "symbols": ["Al", "As", "Al", "As", "Al", "As", "Al", "As", "Al", "As", "Al", "As", "Al", "Sb", "Al", "As", "Al", "As", "Al", "As", "Al", "Sb", "Al", "Sb", "Al", "As", "Al", "As", "Al", "Sb", "Al", "As"], "positions_A": [[0.016, 0.018, 1.063], [0.019, 1.362, 3.106], [1.987, 2.79, 3.114], [1.983, 4.188, 1.09], [-0.0, 0.041, 5.179], [0.027, 1.359, 7.3], [1.905, 2.916, 7.286], [1.979, 4.178, 5.15], [0.007, 5.609, 1.162], [0.015, 7.084, 3.097], [1.983, 8.496, 3.104], [1.977, 9.897, 1.095], [0.099, 5.697, 5.079], [0.014, 7.062, 7.301], [1.998, 8.698, 7.292], [1.978, 9.904, 5.143], [3.983, -0.063, 1.154], [3.973, 1.375, 3.103], [5.999, 2.708, 3.032], [6.009, 4.201, 1.107], [3.998, -0.038, 5.083], [3.983, 1.363, 7.295], [6.1, 2.841, 7.398], [6.004, 4.189, 5.165], [3.988, 5.588, 1.145], [3.98, 7.083, 3.097], [6.008, 8.473, 3.12], [6.015, 9.898, 1.095], [3.889, 5.674, 5.093], [3.98, 7.062, 7.3], [5.992, 8.673, 7.279], [6.014, 9.901, 5.143]]}}, "second_layer": {"material": "Si0.125Ge0.875", "cell": "one special quasirandom structure of 32 atoms", "unstrained_a_by_Vegards_law_A": 5.623, "mean_strain_in_plane_percent": 0.5, "strain_along_growth_axis_percent": -0.26, "mean_tensile_stress_in_plane_GPa": 1.0, "mean_bond_lengths_A": {"Ge–Ge": 2.451, "Si–Ge": 2.413, "Si–Si": 2.372}, "band_gap_eV": {"HSE06": 0.834, "HSE06 with spin–orbit coupling": 0.764}, "HSE06_valleys_above_conduction_edge_eV": {"L": [0.02, 0.0, 0.09, 0.09], "Δ": [0.17, 0.16, 0.19], "X": [0.32, 0.29, 0.28], "Γ": [0.3]}, "splitting_of_top_two_valence_bands_from_its_parents_under_this_strain_eV": 0.042, "small_cells_own_highest_level_above_the_valence_edge_eV": 0.005, "structure_before_relaxing": {"cell_A": [[7.992, 0.0, 0.0], [0.0, 11.302, 0.0], [0.0, 0.0, 7.928]], "symbols": ["Si", "Si", "Ge", "Ge", "Ge", "Ge", "Ge", "Si", "Ge", "Ge", "Ge", "Ge", "Ge", "Ge", "Ge", "Si", "Ge", "Ge", "Ge", "Ge", "Ge", "Ge", "Ge", "Ge", "Ge", "Ge", "Ge", "Ge", "Ge", "Ge", "Ge", "Ge"], "positions_A": [[0.0, 0.0, 0.991], [0.0, 1.413, 2.973], [1.998, 2.826, 2.973], [1.998, 4.238, 0.991], [0.0, 0.0, 4.955], [0.0, 1.413, 6.937], [1.998, 2.826, 6.937], [1.998, 4.238, 4.955], [0.0, 5.651, 0.991], [0.0, 7.064, 2.973], [1.998, 8.476, 2.973], [1.998, 9.889, 0.991], [0.0, 5.651, 4.955], [0.0, 7.064, 6.937], [1.998, 8.476, 6.937], [1.998, 9.889, 4.955], [3.996, 0.0, 0.991], [3.996, 1.413, 2.973], [5.994, 2.826, 2.973], [5.994, 4.238, 0.991], [3.996, 0.0, 4.955], [3.996, 1.413, 6.937], [5.994, 2.826, 6.937], [5.994, 4.238, 4.955], [3.996, 5.651, 0.991], [3.996, 7.064, 2.973], [5.994, 8.476, 2.973], [5.994, 9.889, 0.991], [3.996, 5.651, 4.955], [3.996, 7.064, 6.937], [5.994, 8.476, 6.937], [5.994, 9.889, 4.955]]}, "structure_after_relaxing": {"cell_A": [[7.992, 0.0, 0.0], [0.0, 11.302, 0.0], [0.0, 0.0, 7.932]], "symbols": ["Si", "Si", "Ge", "Ge", "Ge", "Ge", "Ge", "Si", "Ge", "Ge", "Ge", "Ge", "Ge", "Ge", "Ge", "Si", "Ge", "Ge", "Ge", "Ge", "Ge", "Ge", "Ge", "Ge", "Ge", "Ge", "Ge", "Ge", "Ge", "Ge", "Ge", "Ge"], "positions_A": [[0.005, 0.027, 1.018], [0.009, 1.393, 2.957], [1.965, 2.816, 2.997], [1.994, 4.235, 0.996], [0.028, -0.003, 4.93], [0.009, 1.392, 6.958], [1.992, 2.84, 6.916], [1.99, 4.227, 4.952], [0.005, 5.655, 0.992], [0.009, 7.067, 2.983], [1.994, 8.504, 2.998], [1.966, 9.922, 0.996], [0.029, 5.625, 4.957], [0.01, 7.067, 6.932], [1.99, 8.51, 6.918], [1.993, 9.898, 4.954], [3.991, 0.004, 0.992], [3.987, 1.416, 2.982], [6.025, 2.786, 2.975], [5.998, 4.234, 0.996], [3.968, -0.025, 4.957], [3.986, 1.416, 6.932], [5.999, 2.809, 6.939], [6.003, 4.227, 4.953], [3.991, 5.649, 0.995], [3.987, 7.072, 2.979], [5.998, 8.474, 2.975], [6.025, 9.921, 0.996], [3.968, 5.619, 4.953], [3.987, 7.073, 6.936], [6.003, 8.48, 6.941], [5.998, 9.898, 4.954]]}}, "superlattice_before_relaxing": {"cell_A": [[7.992, 0.0, 0.0], [0.0, 11.302, 0.0], [0.0, 0.0, 32.509]], "symbols": ["Al", "As", "Al", "As", "Al", "As", "Al", "As", "Al", "As", "Al", "As", "Al", "Sb", "Al", "As", "Al", "As", "Al", "As", "Al", "Sb", "Al", "Sb", "Al", "As", "Al", "As", "Al", "Sb", "Al", "As", "Al", "As", "Al", "As", "Al", "As", "Al", "As", "Al", "As", "Al", "As", "Al", "Sb", "Al", "As", "Al", "As", "Al", "As", "Al", "Sb", "Al", "Sb", "Al", "As", "Al", "As", "Al", "Sb", "Al", "As", "Si", "Si", "Ge", "Ge", "Ge", "Ge", "Ge", "Si", "Ge", "Ge", "Ge", "Ge", "Ge", "Ge", "Ge", "Si", "Ge", "Ge", "Ge", "Ge", "Ge", "Ge", "Ge", "Ge", "Ge", "Ge", "Ge", "Ge", "Ge", "Ge", "Ge", "Ge", "Si", "Si", "Ge", "Ge", "Ge", "Ge", "Ge", "Si", "Ge", "Ge", "Ge", "Ge", "Ge", "Ge", "Ge", "Si", "Ge", "Ge", "Ge", "Ge", "Ge", "Ge", "Ge", "Ge", "Ge", "Ge", "Ge", "Ge", "Ge", "Ge", "Ge", "Ge"], "positions_A": [[0.016, 0.018, 1.063], [0.019, 1.362, 3.106], [1.987, 2.79, 3.114], [1.983, 4.188, 1.09], [7.991, 0.041, 5.179], [0.027, 1.359, 7.3], [1.905, 2.916, 7.286], [1.979, 4.178, 5.15], [0.007, 5.609, 1.162], [0.015, 7.084, 3.097], [1.983, 8.496, 3.104], [1.977, 9.897, 1.095], [0.099, 5.697, 5.079], [0.014, 7.062, 7.301], [1.998, 8.698, 7.292], [1.978, 9.904, 5.143], [3.983, 11.239, 1.154], [3.973, 1.375, 3.103], [5.999, 2.708, 3.032], [6.009, 4.201, 1.107], [3.998, 11.264, 5.083], [3.983, 1.363, 7.295], [6.1, 2.841, 7.398], [6.004, 4.189, 5.165], [3.988, 5.588, 1.145], [3.98, 7.083, 3.097], [6.008, 8.473, 3.12], [6.015, 9.898, 1.095], [3.889, 5.674, 5.093], [3.98, 7.062, 7.3], [5.992, 8.673, 7.279], [6.014, 9.901, 5.143], [0.016, 0.018, 9.386], [0.019, 1.362, 11.429], [1.987, 2.79, 11.437], [1.983, 4.188, 9.413], [7.991, 0.041, 13.503], [0.027, 1.359, 15.623], [1.905, 2.916, 15.609], [1.979, 4.178, 13.473], [0.007, 5.609, 9.485], [0.015, 7.084, 11.42], [1.983, 8.496, 11.427], [1.977, 9.897, 9.418], [0.099, 5.697, 13.403], [0.014, 7.062, 15.624], [1.998, 8.698, 15.615], [1.978, 9.904, 13.466], [3.983, 11.239, 9.477], [3.973, 1.375, 11.426], [5.999, 2.708, 11.355], [6.009, 4.201, 9.43], [3.998, 11.264, 13.406], [3.983, 1.363, 15.618], [6.1, 2.841, 15.721], [6.004, 4.189, 13.488], [3.988, 5.588, 9.468], [3.98, 7.083, 11.42], [6.008, 8.473, 11.443], [6.015, 9.898, 9.418], [3.889, 5.674, 13.416], [3.98, 7.062, 15.623], [5.992, 8.673, 15.602], [6.014, 9.901, 13.466], [0.005, 0.027, 17.664], [0.009, 1.393, 19.603], [1.965, 2.816, 19.643], [1.994, 4.235, 17.642], [0.028, 11.299, 21.576], [0.009, 1.392, 23.605], [1.992, 2.84, 23.562], [1.99, 4.227, 21.598], [0.005, 5.655, 17.638], [0.009, 7.067, 19.629], [1.994, 8.504, 19.644], [1.966, 9.922, 17.642], [0.029, 5.625, 21.603], [0.01, 7.067, 23.578], [1.99, 8.51, 23.564], [1.993, 9.898, 21.6], [3.991, 0.004, 17.638], [3.987, 1.416, 19.628], [6.025, 2.786, 19.621], [5.998, 4.234, 17.642], [3.968, 11.277, 21.603], [3.986, 1.416, 23.578], [5.999, 2.809, 23.585], [6.003, 4.227, 21.599], [3.991, 5.649, 17.641], [3.987, 7.072, 19.625], [5.998, 8.474, 19.621], [6.025, 9.921, 17.643], [3.968, 5.619, 21.599], [3.987, 7.073, 23.582], [6.003, 8.48, 23.587], [5.998, 9.898, 21.6], [0.005, 0.027, 25.595], [0.009, 1.393, 27.535], [1.965, 2.816, 27.574], [1.994, 4.235, 25.573], [0.028, 11.299, 29.508], [0.009, 1.392, 31.536], [1.992, 2.84, 31.494], [1.99, 4.227, 29.529], [0.005, 5.655, 25.569], [0.009, 7.067, 27.561], [1.994, 8.504, 27.575], [1.966, 9.922, 25.574], [0.029, 5.625, 29.535], [0.01, 7.067, 31.509], [1.99, 8.51, 31.496], [1.993, 9.898, 29.531], [3.991, 0.004, 25.57], [3.987, 1.416, 27.56], [6.025, 2.786, 27.553], [5.998, 4.234, 25.573], [3.968, 11.277, 29.535], [3.986, 1.416, 31.51], [5.999, 2.809, 31.517], [6.003, 4.227, 29.53], [3.991, 5.649, 25.573], [3.987, 7.072, 27.557], [5.998, 8.474, 27.553], [6.025, 9.921, 25.574], [3.968, 5.619, 29.531], [3.987, 7.073, 31.513], [6.003, 8.48, 31.518], [5.998, 9.898, 29.532]]}, "superlattice_after_relaxing": {"cell_A": [[7.992, 0.0, 0.0], [0.0, 11.302, 0.0], [0.0, 0.0, 32.509]], "symbols": ["Al", "As", "Al", "As", "Al", "As", "Al", "As", "Al", "As", "Al", "As", "Al", "Sb", "Al", "As", "Al", "As", "Al", "As", "Al", "Sb", "Al", "Sb", "Al", "As", "Al", "As", "Al", "Sb", "Al", "As", "Al", "As", "Al", "As", "Al", "As", "Al", "As", "Al", "As", "Al", "As", "Al", "Sb", "Al", "As", "Al", "As", "Al", "As", "Al", "Sb", "Al", "Sb", "Al", "As", "Al", "As", "Al", "Sb", "Al", "As", "Si", "Si", "Ge", "Ge", "Ge", "Ge", "Ge", "Si", "Ge", "Ge", "Ge", "Ge", "Ge", "Ge", "Ge", "Si", "Ge", "Ge", "Ge", "Ge", "Ge", "Ge", "Ge", "Ge", "Ge", "Ge", "Ge", "Ge", "Ge", "Ge", "Ge", "Ge", "Si", "Si", "Ge", "Ge", "Ge", "Ge", "Ge", "Si", "Ge", "Ge", "Ge", "Ge", "Ge", "Ge", "Ge", "Si", "Ge", "Ge", "Ge", "Ge", "Ge", "Ge", "Ge", "Ge", "Ge", "Ge", "Ge", "Ge", "Ge", "Ge", "Ge", "Ge"], "positions_A": [[0.008, -0.069, 1.045], [0.019, 1.278, 3.091], [1.992, 2.713, 3.082], [2.0, 4.178, 1.098], [7.991, -0.023, 5.169], [0.026, 1.289, 7.284], [1.904, 2.841, 7.248], [1.974, 4.101, 5.115], [0.005, 5.602, 1.056], [0.016, 7.014, 3.055], [1.99, 8.428, 3.08], [2.0, 9.82, 1.051], [0.099, 5.622, 5.032], [0.014, 6.985, 7.257], [1.999, 8.62, 7.248], [1.976, 9.841, 5.111], [3.987, 11.237, 1.028], [3.973, 1.287, 3.051], [5.997, 2.631, 2.967], [5.99, 4.175, 1.06], [3.998, 11.194, 5.044], [3.982, 1.292, 7.256], [6.101, 2.768, 7.35], [6.007, 4.108, 5.108], [3.99, 5.617, 1.069], [3.978, 7.012, 3.094], [6.001, 8.397, 3.12], [5.991, 9.815, 1.093], [3.887, 5.587, 5.065], [3.981, 6.983, 7.267], [5.992, 8.595, 7.241], [6.016, 9.838, 5.122], [0.015, -0.058, 9.361], [0.018, 1.289, 11.404], [1.988, 2.713, 11.376], [1.982, 4.114, 9.364], [7.992, -0.057, 13.467], [0.027, 1.289, 15.598], [1.892, 2.883, 15.557], [1.98, 4.099, 13.401], [0.007, 5.533, 9.441], [0.014, 7.004, 11.381], [1.986, 8.412, 11.369], [1.978, 9.821, 9.371], [0.099, 5.608, 13.361], [0.016, 7.039, 15.557], [1.989, 8.702, 15.587], [1.981, 9.82, 13.395], [3.983, 11.163, 9.436], [3.975, 1.3, 11.387], [5.999, 2.634, 11.303], [6.01, 4.126, 9.379], [3.997, 11.179, 13.363], [3.985, 1.334, 15.56], [6.116, 2.799, 15.7], [6.003, 4.104, 13.441], [3.988, 5.51, 9.432], [3.981, 6.998, 11.387], [6.007, 8.391, 11.376], [6.014, 9.824, 9.369], [3.889, 5.594, 13.388], [3.978, 7.054, 15.567], [6.002, 8.67, 15.547], [6.012, 9.821, 13.379], [0.012, 0.108, 17.718], [0.008, 1.497, 19.636], [1.964, 2.904, 19.683], [1.97, 4.236, 17.626], [0.028, 11.364, 21.587], [0.01, 1.466, 23.62], [1.993, 2.919, 23.6], [1.992, 4.314, 21.637], [0.008, 5.661, 17.786], [0.009, 7.158, 19.694], [1.989, 8.582, 19.671], [1.943, 9.995, 17.67], [0.028, 5.703, 21.656], [0.01, 7.148, 23.623], [1.988, 8.591, 23.607], [1.996, 9.968, 21.634], [3.988, 0.0, 17.804], [3.988, 1.519, 19.696], [6.028, 2.875, 19.693], [6.023, 4.244, 17.677], [3.967, 11.352, 21.646], [3.986, 1.492, 23.62], [5.999, 2.886, 23.632], [5.999, 4.315, 21.658], [3.989, 5.607, 17.751], [3.988, 7.153, 19.644], [6.005, 8.558, 19.621], [6.05, 9.997, 17.627], [3.968, 5.71, 21.634], [3.986, 7.156, 23.619], [6.003, 8.561, 23.623], [5.994, 9.967, 21.621], [0.006, 0.107, 25.618], [0.009, 1.465, 27.558], [1.965, 2.888, 27.627], [1.993, 4.31, 25.62], [0.029, 11.388, 29.537], [0.007, 1.433, 31.59], [1.997, 2.863, 31.507], [1.991, 4.314, 29.58], [0.005, 5.733, 25.611], [0.009, 7.144, 27.601], [1.993, 8.582, 27.624], [1.965, 10.001, 25.619], [0.028, 5.709, 29.574], [0.011, 7.071, 31.597], [1.994, 8.498, 31.481], [1.992, 9.984, 29.58], [3.99, 0.081, 25.609], [3.987, 1.489, 27.598], [6.027, 2.858, 27.599], [5.999, 4.309, 25.622], [3.966, 11.365, 29.578], [3.987, 1.436, 31.595], [5.992, 2.835, 31.501], [6.001, 4.317, 29.565], [3.991, 5.726, 25.606], [3.987, 7.152, 27.587], [5.999, 8.554, 27.608], [6.027, 10.0, 25.618], [3.967, 5.701, 29.557], [3.984, 7.069, 31.588], [5.996, 8.47, 31.524], [5.998, 9.985, 29.595]]}, "run_times": ["r²SCAN+rVV10 relaxation of a strained layer in VASP, 2 runs (32 atoms): 1,043 to 2,662 s each on 16 vCPUs (AMD EPYC).", "r²SCAN and HSE06 levels of a strained layer in VASP, 2 runs (32 atoms): 483 to 2,656 s each on 16 vCPUs (AMD EPYC).", "r²SCAN levels of a strained layer, without and with spin–orbit coupling, in VASP, 2 runs (32 atoms): 343 to 1,233 s each on 16 vCPUs (AMD EPYC).", "r²SCAN relaxation of the superlattice in VASP (128 atoms): 1,103 s on 60 vCPUs (Intel Xeon)."]}